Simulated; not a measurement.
{"title": "Selective deposition: the packing of a layer of pyrrole on bare Cu(111)", "series": [{"series": "Selective deposition: a layer of pyrrole on each surface", "what_changes": "the surface"}, {"series": "Selective deposition: a layer of each inhibitor on bare Cu(111)", "what_changes": "the inhibitor"}], "layer": "a layer of C₄H₄N from pyrrole, held by N–Cu and C–Cu bonds", "equation": "pyrrole → C₄H₄N* + ½ H₂", "notation": "A star marks what is bound to the surface.", "method": {"slab": "The slab was cut from the bulk crystal, with 4 atomic layers. The lowest 2 are held at the bulk's places. Its pattern was then repeated in a wider cell. For this record DFT relaxed all but the 54 held atoms of the slab's 108 (Cu₁₀₈), in a periodic cell of 13.08 by 13.08 Å at 120° (1.48 nm²) that is 22.5 Å high.", "dft": "Plane-wave PAW DFT, with a cutoff of 510 eV (around which the plane waves fade out), a 2×2 mesh of k-points shifted from Γ by 0.5 and 0.5 of a step, Gaussian smearing of 0.2 eV and a dipole correction. Each gas is one molecule in a box, at the same cutoff. Structures were converged on r²SCAN+rVV10's own forces, nearly always to 0.04 eV/Å, and to 0.1 unless a doubt says otherwise, by our optimiser, in which a learned potential only chooses the next point. Each energy is then a single point with a search for lower electronic states, magnetic ones included. The values in optB88-vdW, rev-vdW-DF2 and RPBE are such single points on r²SCAN+rVV10's structures, and not those methods' own minima or saddles. RPBE has no dispersion term, so can put a state that dispersion binds, as it does a large adsorbed molecule, far too high.", "form": "Its form is the product of a first reaction on the clean face: scission of its N–H bond. Our rule on r²SCAN+rVV10's rates picked it as the likeliest to last, of the forms that were calculated. The hydrogen that it leaves on the face is taken to go as H₂, with no barrier calculated. The fragment may well go on to lose more, which this layer leaves out.", "search": "Molecules were added one at a time, from 693 starts in all, which the potential PET-MAD (PET-MAD-S 1.6, learned from r²SCAN without spin), with D3(BJ) added, relaxed and ranked. The molecules could change their sites, and evenly spaced starts were tried too. The best were also annealed from 450 K with a second learned potential. At each listed coverage DFT took a few steps from the best few of each search, and relaxed the lowest. A lower packing may exist."}, "known_errors": ["This method's transition states missed our check against measurements: r²SCAN+rVV10 put 18 of 19, mostly of small molecules on silicon and metals, lower against the gas than experiments do, and was off by 0.38 eV on average (76% of their mean size, or 3.7 decades in a rate at 250 °C), and rev-vdW-DF2 by 0.30 eV (59%). A second check judged r²SCAN+rVV10's mean errors by pass marks that we fixed beforehand. Its measurements are mostly of small molecules, and its desorptions mostly of weakly bound ones, near 200 K. The 55 free-energy barriers to desorption from metals were 22% off, mostly too high, which passes, but is no better than guessing one value for all (rev-vdW-DF2 was 30% off, mostly too low, and misses). Without Au and Ag r²SCAN+rVV10's error is 32%, which would miss. The 31 on bare oxides and graphite were 18% off, which passes (rev-vdW-DF2 was 29% off, and misses). The 20 prefactors of desorption were 1.5 decades off, mostly too high, which only just passes, but is no better than guessing one value for all. The 16 free-energy barriers to a first reaction on metals were 26% off, mostly too low, which misses (rev-vdW-DF2 was 26% off, mostly too low, and misses). The 14 free-energy barriers to a layer's decomposition on metals were 51% off, mostly too high, which misses, and is no better than guessing one value for all (rev-vdW-DF2 was 50% off, and misses). The worst was four times too high, in a perfect layer that left its fragments no free site, and 3 more layers gave no value. The 10 chances that a precursor reacts at a collision were 4.2 decades off, too high in 8, which misses, and is no better than guessing one value for all (rev-vdW-DF2 was 4.0 decades off, too high in 8, and misses). About half of those references are our estimates from the dose that saturates a face, whereas the calculation is for its best site. The 12 chances that H₂ or CH₄ reacts at a collision with a metal were 1.6 decades off, too high in 12, which passes (rev-vdW-DF2 was 1.0 decades off, too high in 10, and passes). The 43 full layers' densities were 27% off, which misses. On metals the outcome was right for 42 of 43 molecules that react on heating, and 18 of 27 that leave whole, which misses. Another 5 of its slowest cases hadn't ended. No rate was checked for a precursor of Mo, Ru or Hf, on a native oxide, or for any precursor on a layer.", "Of 30 random early layers that were searched again, twice as hard and from another seed, 28 (nine on conductors) were compared in r²SCAN+rVV10, as the other two had since been given another form. The full layer's count changed in 10 (36%), by one molecule in seven and by two in three, so its density is rough. At the same coverage the mean energy of adding moved by 0.05 eV on average (4% of its mean size), either way. The first molecule's moved by over 0.1 eV in five, and by 0.69 eV (32%) at most.", "Every molecule takes one form, that of the first on the clean face, and counts only if it lies about as close to the face as that. Later reactions, such as further bonds to the face or cross-links, are left out, as are the barriers to adding each molecule. The cell holds a whole number of molecules, so the density comes in steps of 0.67 per nm². A real layer has disorder and gaps that so small a cell can't show.", "Energies are electronic ones, extrapolated to no smearing, with no zero-point, thermal or entropy terms and no spin–orbit coupling. They hold for this slab and coverage, and the slab's size wasn't varied for this case.", "These are calculated steps on ideal slabs, and no forecast of whether or where a film grows, even where the methods agree. A rule that we built on such steps called 22 of 50 published cases of selective deposition rightly (44%), where always saying “no selectivity” gets 25."], "coverages": {"about": "An energy of adding is the equation's, for each molecule that was added since the row before, and is negative where that is favourable. Heights are those of each molecule's top atom above the clean face's four highest heavy atoms. The hidden share and the widest opening (a circle's diameter) are of the molecules' van der Waals spheres, seen from straight above. The spacing is the mean distance to the nearest molecule's foot. Charges are Bader's, for each molecule's largest fragment. All but the energies are r²SCAN+rVV10's.", "in_order": [{"molecules": 0, "per_nm2": 0.0, "dipole_e_Å": 0.01, "work_function_eV": 4.94}, {"molecules": 1, "per_nm2": 0.7, "energy_of_adding_eV": {"r²SCAN+rVV10": -0.52, "rev-vdW-DF2": -0.14, "optB88-vdW": -0.16, "RPBE": 1.03}, "bonds_to_the_face": {"C–Cu": {"for_each_molecule": 2.0, "mean_Å": 2.26}, "N–Cu": {"for_each_molecule": 1.0, "mean_Å": 2.01}}, "heights_Å": [2.6], "spacing_Å": 13.1, "hidden_share": 0.19, "widest_opening_Å": 8.8, "charge_e": -0.44, "dipole_e_Å": 0.34, "work_function_eV": 4.55}, {"molecules": 2, "per_nm2": 1.3, "bonds_to_the_face": {"C–Cu": {"for_each_molecule": 2.5, "mean_Å": 2.28}, "N–Cu": {"for_each_molecule": 1.0, "mean_Å": 2.02}}, "heights_Å": [2.6, 2.7], "spacing_Å": 4.8, "hidden_share": 0.38, "widest_opening_Å": 7.2, "charge_e": -0.46, "dipole_e_Å": 0.57, "work_function_eV": 4.29}, {"molecules": 3, "per_nm2": 2.0, "bonds_to_the_face": {"C–Cu": {"for_each_molecule": 2.0, "mean_Å": 2.26}, "N–Cu": {"for_each_molecule": 1.0, "mean_Å": 2.04}}, "heights_Å": [2.7, 2.7, 2.8], "spacing_Å": 5.0, "hidden_share": 0.56, "widest_opening_Å": 5.7, "charge_e": -0.47, "dipole_e_Å": 0.71, "work_function_eV": 4.11}, {"molecules": 4, "per_nm2": 2.7, "bonds_to_the_face": {"C–Cu": {"for_each_molecule": 1.8, "mean_Å": 2.3}, "N–Cu": {"for_each_molecule": 1.0, "mean_Å": 2.03}}, "heights_Å": [2.7, 2.7, 2.8, 2.8], "spacing_Å": 4.9, "hidden_share": 0.76, "widest_opening_Å": 2.3, "charge_e": -0.49, "dipole_e_Å": 0.8, "work_function_eV": 4.0}, {"molecules": 5, "per_nm2": 3.4, "bonds_to_the_face": {"C–Cu": {"for_each_molecule": 1.2, "mean_Å": 2.21}, "N–Cu": {"for_each_molecule": 1.2, "mean_Å": 2.04}}, "heights_Å": [2.7, 2.8, 2.8, 4.8, 5.0], "spacing_Å": 4.6, "hidden_share": 0.81, "widest_opening_Å": 3.0, "charge_e": -0.5, "dipole_e_Å": 0.5, "work_function_eV": 4.34}, {"molecules": 6, "per_nm2": 4.0, "is": "the full layer", "bonds_to_the_face": {"C–Cu": {"for_each_molecule": 1.2, "mean_Å": 2.24}, "N–Cu": {"for_each_molecule": 1.2, "mean_Å": 2.02}}, "heights_Å": [2.7, 2.8, 2.8, 4.8, 4.9, 5.1], "spacing_Å": 4.5, "hidden_share": 0.91, "widest_opening_Å": 2.5, "charge_e": -0.5, "dipole_e_Å": 0.39, "work_function_eV": 4.48}, {"molecules": 7, "per_nm2": 4.7, "is": "one more than the full layer", "bonds_to_the_face": {"C–Cu": {"for_each_molecule": 1.0, "mean_Å": 2.25}, "N–Cu": {"for_each_molecule": 1.0, "mean_Å": 1.95}}, "heights_Å": [2.7, 2.7, 3.4, 5.0, 5.0, 5.1, 5.3], "spacing_Å": 4.3, "hidden_share": 0.98, "widest_opening_Å": 0.6, "charge_e": -0.5, "dipole_e_Å": 0.19, "work_function_eV": 4.71}]}, "full_layer": {"criterion": "By our own criterion the layer is full once further molecules would each gain over 0.5 eV less than the first, on average. That is the least limit that we use.", "molecules": 6, "per_nm2": 4.0, "count_by_each_method_among_the_listed_coverages": {"r²SCAN+rVV10": 6, "rev-vdW-DF2": 6, "optB88-vdW": 6, "RPBE": 6}}, "values": [{"quantity": "the energy of adding the first molecule", "eV": {"r²SCAN+rVV10": -0.52, "rev-vdW-DF2": -0.14, "optB88-vdW": -0.16, "RPBE": 1.03}, "agreement": "The slab's 3 methods with dispersion agree on the sign, and span 0.38 eV, or 73% of r²SCAN+rVV10's value. RPBE, without dispersion, has the opposite sign to r²SCAN+rVV10."}, {"quantity": "the mean energy of adding a molecule, up to the full layer", "eV": {"r²SCAN+rVV10": -0.37, "rev-vdW-DF2": -0.08, "optB88-vdW": -0.16, "RPBE": 1.13}, "agreement": "The slab's 3 methods with dispersion agree on the sign, and span 0.29 eV, or 78% of r²SCAN+rVV10's value. RPBE, without dispersion, has the opposite sign to r²SCAN+rVV10."}], "notes": ["On a 3×3 mesh of k-points, r²SCAN+rVV10 moves the first molecule's energy by +0.00 eV (1%).", "On a 3×3 mesh of k-points, r²SCAN+rVV10 moves the full layer's mean energy by -0.02 eV (5%)."], "structure": {"about": "The full layer as r²SCAN+rVV10 relaxed it, in Å, without the hydrogens on carbon. The vacuum lies along +z.", "cell_in_the_plane": [[13.08, 0.0], [-6.54, 11.33]], "molecules": ["C 3.02 8.86 14.61; C 4.24 8.16 14.61; C 5.24 9.09 14.27; N 4.69 10.34 14.06; C 3.33 10.19 14.27", "C 4.72 0.80 14.49; C 4.74 -0.63 14.53; C 6.07 -1.01 14.31; N 6.88 0.09 14.14; C 6.05 1.18 14.26", "C 1.79 1.96 16.13; C 1.69 0.55 16.18; C 1.43 0.12 14.90; N 1.36 1.20 14.04; C 1.59 2.32 14.81", "C 8.57 7.51 16.07; C 7.60 6.48 16.07; C 7.38 6.13 14.76; N 8.16 6.91 13.92; C 8.88 7.75 14.75", "C 10.29 4.34 14.63; C 11.53 3.68 14.64; C 11.28 2.34 14.28; N 9.93 2.14 14.05; C 9.33 3.37 14.26", "C 1.28 6.05 16.34; C 0.03 6.71 16.31; C -0.31 6.86 14.97; N 0.68 6.32 14.17; C 1.64 5.83 15.02"], "atoms_of_the_face_that_they_are_bonded_to": "Cu -1.36 2.49 12.15; Cu 0.78 1.21 12.20; Cu 5.04 1.32 12.22; Cu 9.36 3.83 12.14; Cu -1.47 10.01 12.24; Cu 7.30 0.01 12.17; Cu 9.46 1.31 12.25; Cu -3.68 6.29 12.24; Cu 2.86 10.03 12.14; Cu 11.66 -0.11 12.27; Cu 0.71 6.28 12.26; Cu 5.16 8.69 12.13; Cu 7.30 7.50 12.18"}, "notes_on_the_results": {"doubts": ["At 200 °C, with the inhibitor at 100 Pa and what it gives off at 0.1 Pa, this layer's free energy is about 0.5 eV a cell above that of a layer of 3 molecules, by r²SCAN+rVV10 and a lone molecule's thermal terms. So it would fill only with more of the inhibitor, or less of that gas."]}, "run_times": ["search for a layer's packing with the learned potential PET-MAD and D3(BJ), 10 runs (117 to 198 atoms): 376 to 967 s each on 32 vCPUs (AMD EPYC, Intel Xeon).", "r²SCAN+rVV10 relaxation, with the learned potential PET-MAD choosing the steps, 3 runs (108 to 153 atoms): 70 to 307 s each on 16 vCPUs (AMD EPYC).", "r²SCAN+rVV10 single point, with a search for lower electronic states, 12 runs (108 to 189 atoms): 639 to 1,460 s each on 16 vCPUs (AMD EPYC, Intel Xeon).", "anneals by molecular dynamics, and relaxations with a learned potential, and not DFT, 9 runs (117 to 189 atoms): 46 to 139 s each on one shared H100.", "r²SCAN+rVV10 start of a relaxation, with the learned potential PET-MAD choosing the steps, 44 runs (117 to 189 atoms): 121 to 656 s each on 16 vCPUs (AMD EPYC, Intel Xeon).", "r²SCAN+rVV10 relaxation of a molecule in the DFT code, with the learned potential PET-MAD choosing the steps, 2 runs (2 to 10 atoms): 13 to 48 s each on 8 vCPUs (AMD EPYC).", "r²SCAN+rVV10 single point of a molecule in the DFT code, with a search for lower electronic states, 2 runs (2 to 10 atoms): 14 to 37 s each on 8 vCPUs (AMD EPYC).", "search for a layer's weakest molecule with the learned potential PET-MAD and D3(BJ) (162 atoms): 111 s on 16 vCPUs (AMD EPYC).", "rev-vdW-DF2 single point, with a search for lower electronic states, 9 runs (108 to 171 atoms): 400 to 793 s each on 16 vCPUs (AMD EPYC).", "optB88-vdW single point, with a search for lower electronic states, 9 runs (108 to 171 atoms): 411 to 641 s each on 16 vCPUs (AMD EPYC, Intel Xeon).", "RPBE single point, with a search for lower electronic states, 9 runs (108 to 171 atoms): 394 to 579 s each on 16 vCPUs (AMD EPYC, Intel Xeon).", "rev-vdW-DF2 single point of a molecule in the DFT code, with a search for lower electronic states, 2 runs (2 to 10 atoms): 14 to 27 s each on 8 vCPUs (AMD EPYC, Intel Xeon).", "optB88-vdW single point of a molecule in the DFT code, with a search for lower electronic states, 2 runs (2 to 10 atoms): 14 to 22 s each on 8 vCPUs (AMD EPYC).", "RPBE single point of a molecule in the DFT code, with a search for lower electronic states, 2 runs (2 to 10 atoms): 7 to 12 s each on 8 vCPUs (AMD EPYC).", "r²SCAN+rVV10 single point, with a search for lower electronic states, 3 runs (108 to 162 atoms): 710 to 876 s each on 32 vCPUs (AMD EPYC, Intel Xeon)."]}